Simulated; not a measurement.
{"formula": "KAu(IO3)4", "space_group": "P1", "property": "phonon spectrum", "method": {"name": "harmonic phonons by finite displacements in r²SCAN", "program": "The DFT code for the forces and phonopy 4.13 for the dynamical matrices, with our own scripts for the force constants, their interpolation and the sums", "known_error": "In our tests of r²SCAN on insulators without moments, the highest optical frequency at Γ, without any longitudinal shift, was typically 1.3% from the measured one (91 crystals) and the entropy at 298 K 1.2% (62), with nine in ten within about 6 and 4%, but one soft polar mode was 30% too low. Those tests had phonopy's usual interpolation, and not this one, which hasn't been tested against measurement. It's least sure for the softest sound waves, which it can make too stiff or too soft, and so for the displacements, above all in layers, chains or molecules."}, "notes": ["The force constants are from frozen waves at 8 distinct wavevectors, on a superlattice that is at least 11 Å across. One further wave was calculated apart, and the interpolation doesn't use it.", "The LO–TO splitting is from Born charges and ε∞ found by perturbation theory with r²SCAN.", "The optical frequencies at Γ are without the shift of the longitudinal modes.", "The sums over the modes are given whether or not the crystal survives to each temperature, and leave out anharmonicity and thermal expansion.", "An instability between the calculated wavevectors could be missed, as could a weak one to a uniform strain.", "The Debye temperature is that of a Debye spectrum with the same mean frequency, and can lie far from the usual one, which rests on the sound waves.", "Wavevectors q are in the reciprocal axes of the conventional cell.", "The values leave out spin–orbit coupling.", "The remaining notes are on the crystal's structure and ground state.", "In our tests on compounds of Rh, Ir, Pd, Pt or Au with oxygen or a halogen, the gap in r²SCAN was typically 30 to 50% narrower than HSE06's, which may itself be too wide."], "values": {"has_imaginary_modes": false, "highest_frequency_cm-1": 830, "optical_frequencies_at_gamma_cm-1": [53, 61, 66, 79, 84, 89, 91, 108, 113, 116, 119, 126, 139, 142, 149, 155, 156, 168, 180, 188, 197, 206, 218, 245, 278, 287, 297, 302, 310, 322, 331, 332, 338, 361, 368, 501, 510, 512, 525, 608, 643, 664, 720, 734, 745, 763, 775, 790, 805, 811, 824], "highest_longitudinal_frequency_at_gamma_cm-1": 830, "frequencies_at_zone_boundary_cm-1": {"q = (1/2, 0, 0)": [30, 36, 46, 51, 56, 68, 78, 86, 90, 94, 107, 110, 115, 124, 128, 139, 142, 143, 159, 163, 169, 171, 183, 206, 213, 225, 256, 274, 283, 296, 306, 318, 321, 332, 335, 344, 362, 365, 504, 510, 517, 526, 616, 648, 669, 722, 734, 747, 770, 774, 797, 809, 815, 821], "q = (0, 0, 1/2)": [32, 37, 41, 49, 65, 70, 75, 76, 81, 85, 106, 113, 118, 129, 134, 141, 144, 147, 152, 160, 162, 172, 175, 193, 222, 224, 253, 278, 282, 296, 307, 310, 322, 332, 334, 352, 363, 368, 502, 511, 514, 525, 610, 664, 666, 725, 755, 763, 769, 780, 803, 808, 815, 828], "q = (1/2, 1/2, 1/2)": [32, 45, 53, 60, 67, 70, 73, 77, 86, 88, 101, 104, 116, 126, 133, 137, 145, 146, 151, 159, 163, 174, 182, 196, 222, 228, 260, 279, 282, 291, 307, 315, 326, 330, 333, 345, 365, 366, 503, 512, 514, 529, 610, 645, 672, 723, 749, 763, 770, 775, 798, 803, 814, 820], "q = (1/2, 1/2, 0)": [33, 34, 45, 54, 61, 73, 80, 86, 88, 93, 105, 106, 113, 124, 126, 136, 144, 150, 152, 158, 175, 178, 186, 193, 210, 228, 261, 272, 286, 289, 308, 319, 321, 329, 339, 346, 363, 371, 503, 511, 514, 529, 610, 651, 674, 719, 734, 745, 773, 778, 791, 806, 818, 819], "q = (0, 1/2, 0)": [36, 40, 42, 53, 60, 68, 78, 81, 93, 97, 104, 106, 111, 122, 124, 130, 139, 151, 153, 158, 166, 175, 186, 195, 214, 232, 258, 273, 281, 291, 310, 315, 324, 337, 340, 344, 363, 366, 501, 509, 513, 526, 612, 666, 675, 720, 734, 745, 771, 781, 801, 814, 821, 823], "q = (0, 1/2, 1/2)": [37, 44, 51, 55, 66, 67, 70, 80, 86, 94, 107, 108, 110, 122, 126, 128, 135, 147, 151, 161, 164, 172, 184, 202, 221, 229, 248, 272, 287, 296, 309, 316, 321, 334, 340, 343, 360, 369, 501, 509, 512, 526, 612, 643, 673, 724, 752, 762, 769, 780, 798, 815, 816, 821], "q = (1/2, 0, 1/2)": [37, 42, 51, 61, 62, 72, 77, 85, 90, 92, 97, 107, 114, 122, 133, 137, 140, 145, 155, 159, 162, 171, 182, 204, 220, 228, 260, 275, 282, 294, 304, 312, 322, 330, 337, 345, 361, 368, 502, 511, 516, 526, 617, 654, 670, 720, 752, 755, 770, 784, 790, 805, 816, 818]}, "dispersion_cm-1": {"(ζ, 0, 0)": {"ζ = 0": [0, 0, 0, 54, 61, 67, 80, 84, 90, 95, 108, 113, 119, 122, 127, 139, 144, 149, 155, 156, 170, 180, 189, 199, 206, 218, 246, 279, 292, 297, 310, 315, 322, 332, 337, 341, 361, 367, 503, 510, 514, 526, 616, 645, 668, 725, 734, 746, 765, 790, 793, 811, 814, 825], "ζ = 1/4*": [21, 24, 35, 53, 57, 69, 81, 85, 89, 94, 107, 109, 120, 124, 129, 136, 143, 144, 157, 160, 171, 176, 186, 202, 211, 218, 250, 277, 290, 296, 306, 318, 321, 332, 336, 343, 362, 366, 504, 510, 515, 526, 616, 647, 668, 723, 734, 747, 767, 782, 795, 811, 814, 823], "ζ = 1/2": [30, 36, 46, 51, 56, 68, 78, 86, 90, 94, 107, 110, 115, 124, 128, 139, 142, 143, 159, 163, 169, 171, 183, 206, 213, 225, 256, 274, 283, 296, 306, 318, 321, 332, 335, 344, 362, 365, 504, 510, 517, 526, 616, 648, 669, 722, 734, 747, 770, 774, 797, 809, 815, 821]}, "(0, ζ, 0)": {"ζ = 0": [0, 0, 0, 53, 61, 66, 79, 85, 91, 92, 109, 113, 117, 121, 126, 139, 144, 149, 156, 157, 169, 180, 189, 199, 206, 218, 248, 282, 288, 297, 305, 314, 322, 332, 334, 345, 362, 369, 502, 510, 512, 525, 618, 662, 672, 721, 734, 746, 771, 790, 799, 811, 815, 828], "ζ = 1/4*": [20, 27, 38, 52, 58, 68, 78, 83, 90, 93, 105, 113, 116, 121, 127, 131, 141, 150, 156, 159, 168, 175, 187, 196, 214, 222, 253, 277, 286, 292, 310, 315, 322, 334, 337, 344, 363, 368, 501, 510, 513, 526, 615, 663, 673, 720, 734, 746, 771, 785, 800, 814, 816, 827], "ζ = 1/2": [36, 40, 42, 53, 60, 68, 78, 81, 93, 97, 104, 106, 111, 122, 124, 130, 139, 151, 153, 158, 166, 175, 186, 195, 214, 232, 258, 273, 281, 291, 310, 315, 324, 337, 340, 344, 363, 366, 501, 509, 513, 526, 612, 666, 675, 720, 734, 745, 771, 781, 801, 814, 821, 823]}, "(0, 0, ζ)": {"ζ = 0": [0, 0, 0, 53, 61, 66, 79, 84, 90, 96, 109, 114, 117, 120, 127, 139, 142, 149, 155, 157, 170, 180, 188, 197, 206, 222, 247, 279, 287, 300, 304, 311, 325, 331, 333, 353, 363, 368, 501, 510, 513, 526, 610, 664, 666, 725, 739, 760, 773, 790, 803, 807, 816, 828], "ζ = 1/4*": [17, 23, 40, 52, 59, 67, 74, 81, 85, 93, 108, 112, 119, 125, 130, 139, 144, 147, 152, 159, 167, 174, 183, 195, 215, 223, 249, 279, 285, 298, 306, 311, 324, 331, 334, 353, 363, 368, 501, 510, 513, 525, 610, 664, 666, 725, 747, 760, 772, 786, 803, 808, 816, 828], "ζ = 1/2": [32, 37, 41, 49, 65, 70, 75, 76, 81, 85, 106, 113, 118, 129, 134, 141, 144, 147, 152, 160, 162, 172, 175, 193, 222, 224, 253, 278, 282, 296, 307, 310, 322, 332, 334, 352, 363, 368, 502, 511, 514, 525, 610, 664, 666, 725, 755, 763, 769, 780, 803, 808, 815, 828]}}, "density_of_states": {"bin_width_cm-1": 50, "percent_of_modes": [5, 14, 14, 11, 5, 7, 11, 4, 0, 0, 7, 0, 3, 3, 4, 7, 6]}, "mean_frequency_cm-1": 332, "mean_frequency_by_element_cm-1": {"K": 121, "Au": 152, "I": 188, "O": 412}, "debye_temperature_of_the_mean_frequency_K": 637, "widest_gap_cm-1": 130, "branch_groups": [{"branches": 26, "range_cm-1": [0, 232], "kinetic_energy_percent": {"O": 42, "I": 37, "K": 11}}, {"branches": 1, "range_cm-1": [245, 262], "kinetic_energy_percent": {"O": 86}}, {"branches": 11, "range_cm-1": [271, 371], "kinetic_energy_percent": {"O": 89}}, {"branches": 3, "range_cm-1": [501, 517], "kinetic_energy_percent": {"O": 88}}, {"branches": 1, "range_cm-1": [525, 531], "kinetic_energy_percent": {"O": 94}}, {"branches": 3, "range_cm-1": [608, 682], "kinetic_energy_percent": {"O": 93}}, {"branches": 9, "range_cm-1": [718, 830], "kinetic_energy_percent": {"O": 90, "I": 10}}], "zero_point_energy_meV_per_atom": 61.7, "vibrational_free_energy_meV_per_atom": {"50 K": 61, "100 K": 58, "200 K": 44, "298 K": 21, "600 K": -84, "1000 K": -278}, "vibrational_entropy_J_per_K_mol_atoms": {"50 K": 3.4, "100 K": 8.9, "200 K": 18.2, "298 K": 25.4, "600 K": 40.4, "1000 K": 52.5}, "isochoric_heat_capacity_J_per_K_mol_atoms": {"50 K": 5.5, "100 K": 10.6, "200 K": 16.3, "298 K": 19.4, "600 K": 23.1, "1000 K": 24.2}, "isochoric_specific_heat_at_298_K_J_per_g_K": 0.374, "mean_on_site_force_constant_N_per_m": {"K": 38, "Au": 486, "I": 572, "O": 219}, "rms_displacement_along_one_axis_at_298_K_Å": {"K": 0.147, "Au": 0.101, "I": 0.108, "O": 0.141}, "rms_displacement_along_one_axis_at_0_K_Å": {"K": 0.064, "Au": 0.033, "I": 0.038, "O": 0.068}, "rms_displacement_by_axis_at_298_K_Å": {"K": {"a": 0.137, "b": 0.125, "c": 0.178}, "Au": {"a": 0.113, "b": 0.099, "c": 0.094}, "I": {"a": 0.119, "b": 0.11, "c": 0.099}, "O": {"a": 0.143, "b": 0.14, "c": 0.14}}}, "structure": {"cell": {"a": 5.745, "b": 7.258, "c": 8.151, "alpha": 105.17, "beta": 93.59, "gamma": 112.18}, "sites": [["K", "1a", 0.0011, 0.0013, 0.0015], ["Au", "1a", 0.223, 0.9982, 0.4874], ["I", "1a", 0.3102, 0.6874, 0.699], ["I", "1a", 0.3171, 0.6434, 0.1785], ["I", "1a", 0.6206, 0.3458, 0.8588], ["I", "1a", 0.6921, 0.3085, 0.3505], ["O", "1a", 0.0327, 0.4028, 0.1152], ["O", "1a", 0.075, 0.7651, 0.5874], ["O", "1a", 0.1213, 0.8012, 0.2496], ["O", "1a", 0.1604, 0.6825, 0.8866], ["O", "1a", 0.2918, 0.2016, 0.7205], ["O", "1a", 0.3491, 0.231, 0.3839], ["O", "1a", 0.4494, 0.6528, 0.388], ["O", "1a", 0.4902, 0.3293, 0.0536], ["O", "1a", 0.5697, 0.9425, 0.7758], ["O", "1a", 0.6293, 0.5988, 0.8675], ["O", "1a", 0.6758, 0.0567, 0.2336], ["O", "1a", 0.8312, 0.3303, 0.564]], "relaxed_in": "r²SCAN", "starting_structure": "a calculated one from the Materials Project"}, "ground_state": {"method": "r²SCAN", "program": "dft", "energy_above_hull_meV_per_atom": 0, "magnetic_order": "none"}, "notes_on_the_results": {"notes": ["For the interpolation, each force constant, apart from the dipoles' part, which is summed by Ewald's method, is shared among its pair's periodic images, with weights that fall as the seventh power of their distance, and the shares are then adjusted to meet Born and Huang's conditions of rotational invariance and zero stress. That leaves the modes at the superlattice's own wavevectors as they were calculated.", "Calculated apart, the lowest mode is 12 cm⁻¹ at q = (1/8, −1/8, 0), where the interpolation gives 12.", "The zone's boundary is listed only where a wave doubles the cell. The softest mode there has 55% of its kinetic energy on I, 25% on O and 20% on Au. O moves furthest.", "The dispersion's lines are in the reciprocal axes of the conventional cell, and run from Γ up to the wave that doubles the primitive cell. A point with * is interpolated, which is least sure for the lowest branches, and can make a real mode imaginary, or an imaginary one real. At ζ = 0 the longitudinal modes have their shift for that direction."]}, "run_times": {"this_property": ["r²SCAN single point, 542 runs: from 9 s (18 atoms, 64 k-points) to 6.1 min (144 atoms, 16 k-points) on 16 vCPUs, summing to 7.4 h.", "r²SCAN DFPT permittivity and Born charges with their ground state (18 atoms, 60 k-points, further k-points of its own for the field's response): 20 s on 16 vCPUs (AMD EPYC).", "phonopy, phonon spectrum and thermal properties from given force constants (18 atoms): 7 s on 4 vCPUs (AMD EPYC).", "phonopy, phonon spectrum and thermal properties from given force constants (18 atoms): 78 s on 1 vCPU (Intel Xeon).", "phonopy, phonon density of states from given force constants (18 atoms): 29 s on 1 vCPU (Intel Xeon).", "phonopy, phonon dispersion from given force constants (18 atoms): 1 s on 1 vCPU (Intel Xeon).", "Together these used 118 vCPU-hours."]}}